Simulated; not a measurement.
{"formula": "YAuSi", "space_group": "P6_3/mmc", "property": "core-level binding energy in X-ray photoemission", "of": {"line": "Y 3d5/2"}, "method": {"name": "HSE06 without the valence electrons' spin–orbit coupling, with a core electron lifted to the Fermi level on one atom in a supercell of 54 atoms, and the valence electrons relaxed (ΔSCF)", "program": "dft", "known_error": "In our tests without moments, this calculation in HSE06 put 15 measured lines of elements past Ti too low by 0.4 to 2.8 eV, so only differences between one element's crystals should be set against measurements."}, "notes": ["The energies are the calculation's own, with no measured line to set their scale. In the supercell, the DFT code's search for a lower state of the electrons was off. Satellites, vibrations and surfaces are left out.", "The remaining notes are on the crystal's structure and ground state.", "A measured crystal that otherwise matches it is reported with a distortion to a lower symmetry, which the calculated one lacks."], "structure": {"cell": {"a": 4.247, "c": 7.947}, "sites": [["Y", "2a", 0, 0, 0], ["Au", "2c", "1/3", "2/3", 0.25], ["Si", "2d", "1/3", "2/3", 0.75]], "relaxed_in": "r²SCAN", "starting_structure": "a measured one from the Crystallography Open Database"}, "values": {"binding_energy_from_the_fermi_level_eV": 155.58, "counted_from": "the Fermi level"}, "ground_state": {"method": "r²SCAN", "program": "dft", "energy_above_hull_meV_per_atom": 0, "magnetic_order": "none"}, "notes_on_the_results": {"notes": ["The same calculation in plain r²SCAN gives 156.91 eV. Part of that difference is the core's own, and alike in all of the element's crystals.", "The remaining notes are on the crystal's structure and ground state.", "The crystal's relaxation began in space group P6_3mc with 6 atoms in the primitive cell, and ended within 0.03 Å of the higher symmetry of space group P6_3/mmc."]}, "run_times": {"this_property": ["HSE06 single point (6 atoms, 256 k-points): 28 s on 16 vCPUs (AMD EPYC).", "HSE06 ΔSCF core-level binding energy from a ground state and a spin-polarised core-hole run (54 atoms, 24 k-points): 2.6 h on 32 vCPUs (Intel Xeon).", "r²SCAN single point (6 atoms, 216 k-points): 16 s on 4 vCPUs (AMD EPYC).", "r²SCAN ΔSCF core-level binding energy from a ground state and a spin-polarised core-hole run (54 atoms, 24 k-points): 5.7 min on 16 vCPUs (AMD EPYC).", "Together these used 85 vCPU-hours."]}}